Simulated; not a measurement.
{"formula": "Sc2CSe", "space_group": "P6_3/mmc", "property": "optical response and colour of a metal", "method": {"name": "r²SCAN", "program": "dft", "known_error": "In our tests on 21 metals, its reflectance near 633 nm missed the measured one by 4 percentage points in the median, but by 19 to 28 in copper, TiN and AuAl₂, and in an earlier test by 38 in VN."}, "notes": ["The spectrum is that of independent particles, without local fields or spin–orbit coupling. The free electrons' damping isn't calculated, but taken as 0.1 eV. The transitions between bands are smeared by 0.1 eV, and their lifetimes, which would smooth peaks and dips, are left out.", "A reflectance is a flat surface's at normal incidence, and the colour is that of its mirror reflection in daylight. They and ε are means over polarisations. The film is free-standing and has that mean ε, and the sunlight is AM1.5G. The sphere is far smaller than the wavelength, and a value for a range is a mean over photon energy. The dip is the lowest clear local minimum from 390 to 750 nm, and its place is only rough."], "caution": "Some of these results are doubtful; see the notes after them.", "values": {"unscreened_plasma_energy_of_free_electrons_eV": null, "polarisation_of_plasmon_and_onset": "none, as they are those of the mean ε", "lowest_plasmon_eV": null, "interband_onset_eV": null, "reflectance_percent": {"450 nm": 36, "550 nm": 41, "633 nm": 42, "650 nm": 42}, "permittivity_at_633_nm": {"ε1": 13, "ε2": 11}, "dip_in_reflectance": {"wavelength_nm": 400, "reflectance_percent": 28}, "interband_ε2": {"0.5 eV": 0.01, "0.75 eV": 0.09, "1 eV": 3.5, "1.25 eV": 5.9, "1.5 eV": 6.3, "2 eV": 11, "3 eV": 6.9, "5 eV": 9.7}, "colour_CIELAB": {"L*": 71, "a*": -5, "b*": 6, "C*": 8}, "sunlight_absorbed_by_an_opaque_piece_percent": 62, "daylight_through_a_10_nm_film_percent": 32, "width_of_hyperbolic_range_eV": 0.0, "absorption_of_a_small_sphere_in_water_um2_per_um3": {"400 to 700 nm": 13, "700 to 1350 nm": 2.0}, "mean_interband_ε2_from_800_to_2500_nm": 3.3}, "structure": {"cell": {"a": 3.509, "c": 12.29}, "sites": [["Sc", "4f", "1/3", "2/3", 0.5982], ["C", "2a", 0, 0, 0], ["Se", "2c", "1/3", "2/3", 0.25]], "relaxed_in": "r²SCAN", "starting_structure": "a calculated one, made by putting other elements into a structure from the Materials Project or the Crystallography Open Database and relaxing it with the learned potential PET-OMat"}, "ground_state": {"method": "r²SCAN", "program": "dft", "energy_above_hull_meV_per_atom": 0, "magnetic_order": "none"}, "notes_on_the_results": {"notes": ["In this method it is a semimetal, whose few free carriers depend on how the Fermi level is smeared. Their plasma energy comes out about 1.0 eV (1.1 across c and 0.8 along c), which is too rough to count as a value, and the plasmon gets none either.", "Up to 8 eV, the mean ε₂ of the transitions between bands has local peaks of 16 at 2.4 eV, 11 at 5.4 eV and 8.1 at 6.9 eV. It is already over 1 at 0.3 eV, the lowest energy that is looked at, so no onset is given. But it falls under 1 higher up. Counting only energies below 5 eV, it stays there longest from 0.32 eV, and that stretch ends at 0.89 eV.", "Between 0.5 and 5 eV, a small sphere of it in water absorbs with its most prominent peak at 2.82 eV, where its cross-section for each volume is 22 μm² per μm³ and ε is 3.0 + 6.9i for the polarisation that absorbs most. By 5 eV that cross-section has risen further, to 36. The sphere's plasmon needs ε₁ near −3.5 and a small ε₂.", "From 5.54 eV to 6.14 eV, ε₁ is negative for one polarisation and positive for another, and that is the widest of several such stretches. But to count as hyperbolic it has to be larger in size than ε₂ in both, and no such range is 0.05 eV wide. Within that stretch it comes nearest at 5.92 eV, where ε is −1.6 + 6.3i across c and 1.8 + 7.2i along c."]}, "run_times": {"this_property": ["r²SCAN single point with independent-particle optics (8 atoms, 576 k-points, 60 empty bands): 14 min on 4 vCPUs (AMD EPYC)."]}}